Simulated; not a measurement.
{"formula": "Co8Si", "space_group": "I4/mmm", "property": "optical response and colour of a metal", "method": {"name": "r²SCAN", "program": "dft", "known_error": "In our tests on 21 metals, its reflectance near 633 nm missed the measured one by 4 percentage points in the median, but by 19 to 28 in copper, TiN and AuAl₂, and in an earlier test by 38 in VN."}, "notes": ["The spectrum is that of independent particles, without local fields or spin–orbit coupling. The free electrons' damping isn't calculated, but taken as 0.1 eV. The transitions between bands are smeared by 0.1 eV, and their lifetimes, which would smooth peaks and dips, are left out.", "A reflectance is a flat surface's at normal incidence, and the colour is that of its mirror reflection in daylight. They and ε are means over polarisations. The film is free-standing and has that mean ε, and the sunlight is AM1.5G. The sphere is far smaller than the wavelength, and a value for a range is a mean over photon energy.", "These are the figures of the magnetic order that is given, and can change much with that order. The plasma energy and colour can be far off if the moments are false.", "The lowest plasmon is taken as the first energy at which ε₁ rises through zero with an ε₂ under 2, or under 5 if that zero is sharp. The strongest peak of energy loss can lie far higher. Over 8 eV ε₁ often grazes zero, so the plasmon can be many eV wide, and another zero could have counted. Its energy hasn't been tested against measurement.", "The remaining notes are on the crystal's structure and ground state.", "r²SCAN puts the magnetic metals Cr, Fe and Co too low in energy beside many of their compounds, so one that has been made can seem unstable, most of all where that element is among its competing phases.", "r²SCAN can give a metal moments that are too large, or that the real one lacks, and can choose the wrong order."], "values": {"unscreened_plasma_energy_of_free_electrons_eV": 5.35, "least_unscreened_plasma_energy_over_polarisations_eV": 5.09, "polarisation_of_plasmon_and_onset": "along c", "lowest_plasmon_eV": 15.19, "interband_onset_eV": null, "reflectance_percent": {"450 nm": 60, "550 nm": 65, "633 nm": 66, "650 nm": 66}, "permittivity_at_633_nm": {"ε1": -11, "ε2": 25}, "interband_ε2": {"0.5 eV": 107, "0.75 eV": 60, "1 eV": 45, "1.25 eV": 32, "1.5 eV": 28, "2 eV": 24, "3 eV": 13, "5 eV": 5.5}, "plasmonic_quality_−ε1/ε2_at_633_nm": 0.43, "colour_CIELAB": {"L*": 84, "a*": 0, "b*": 4, "C*": 4}, "sunlight_absorbed_by_an_opaque_piece_percent": 31, "daylight_through_a_10_nm_film_percent": 20, "width_of_hyperbolic_range_eV": 0.0, "absorption_of_a_small_sphere_in_water_um2_per_um3": {"400 to 700 nm": 15, "700 to 1350 nm": 3.8}, "mean_interband_ε2_from_800_to_2500_nm": 50}, "structure": {"cell": {"a": 7.429, "c": 3.535}, "sites": [["Co", "8h", 0.3322, 0.3322, 0], ["Co", "8i", 0.336, 0, 0], ["Si", "2a", 0, 0, 0]], "relaxed_in": "r²SCAN", "starting_structure": "a calculated one from the Alexandria database"}, "ground_state": {"method": "r²SCAN", "program": "dft", "energy_above_hull_meV_per_atom": 55, "magnetic_order": "ferromagnetic"}, "notes_on_the_results": {"notes": ["The free electrons' plasma energy is 5.35 eV (5.1 across c and 5.8 along c). The plasmon is given for light polarised along c, where the crystal conducts best. That polarisation's ε₁ first rises through zero at 5.85 eV, but with an ε₂ of 5.0 that is too damped to count as a plasmon. The lowest zero that is sharp, or has little loss, is the plasmon at 15.19 eV.", "Up to 8 eV, the mean ε₂ of the transitions between bands has a local peak of 6.4 at 6.6 eV. For light polarised along c, the ε₂ of the transitions between bands is already over 1 at 0.3 eV, the lowest energy that is looked at, so no onset is given. A clear window, in which it stays under 1 just above the plasmon, is looked for only where the plasmon lies under 5 eV.", "The absorption of a small sphere of it in water has no strong, clear peak between 0.5 and 5 eV, but rises to 93 μm² per μm³ by 5 eV. The sphere's plasmon needs ε₁ near −3.5 and a small ε₂.", "From 5.85 eV to 6.16 eV, ε₁ is negative for one polarisation and positive for another. But to count as hyperbolic it has to be larger in size than ε₂ in both, and no such range is 0.05 eV wide. Within that stretch it comes nearest at 5.97 eV, where ε is −0.35 + 5.0i across c and 0.35 + 5.2i along c."]}, "run_times": {"this_property": ["r²SCAN single point with independent-particle optics (9 atoms, 1,029 k-points, 73 empty bands, spin-polarised): 54 min on 4 vCPUs (AMD EPYC)."]}}